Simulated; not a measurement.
{"material": "amorphous Sb₂₉Ge₂₁S₅₀", "nominal_atomic_percent": {"Ge": 21.0, "S": 50.0, "Sb": 29.0}, "how_its_cells_were_made": "A learned potential (a NEP) cooled 6 melts of about 100 atoms (starting temperature 1200 K) at 0.7 K/ps, under 0.3 GPa, and another, PET-MAD, annealed them. VASP, in r²SCAN+rVV10 without spin, then relaxed each glass's atoms and volume at 0 K. The melts were cooled under a load, which was chosen to bring six trial glasses near their measured densities. So fast a quench leaves more disorder than a real glass has, and the composition may really crystallise or unmix.", "cell": "Number 2 of 6. One cell's values scatter about the glass's.", "atoms_in_the_cell": {"Ge": 21, "S": 51, "Sb": 30}, "structure": {"method": "A learned potential's quench, last relaxed in r²SCAN+rVV10 by our DFT code.", "cubic_cell_side_angstrom": 14.104, "positions_angstrom": {"Ge": [[0.84, 5.68, 8.38], [8.99, 4.26, 11.8], [10.02, 6.79, 6.27], [0.45, 6.14, 2.43], [11.64, 10.98, 0.98], [11.84, 2.3, 11.68], [7.2, 6.53, 7.93], [10.55, 2.81, 0.58], [7.07, 10.13, 11.03], [3.28, 10.46, 5.84], [5.38, 3.17, 11.78], [13.14, 5.36, 5.58], [10.48, 8.0, 9.74], [11.32, 0.91, 8.38], [1.11, 1.69, 8.84], [0.35, 8.87, 0.36], [8.4, 10.18, 2.45], [12.93, 3.38, 0.89], [3.31, 2.96, 8.37], [0.83, 2.6, 2.14], [6.78, 6.2, 1.28]], "S": [[10.86, 3.97, 10.58], [4.11, 3.76, 6.44], [13.68, 13.97, 0.84], [7.56, 7.97, 0.02], [2.37, 2.07, 0.64], [13.71, 7.12, 4.28], [7.12, 12.35, 11.66], [11.83, 9.86, 9.1], [8.11, 8.29, 3.63], [10.54, 1.23, 13.12], [13.38, 10.01, 1.99], [8.99, 8.24, 7.74], [6.62, 13.07, 6.22], [9.22, 1.45, 5.64], [1.95, 1.23, 11.01], [2.57, 12.73, 2.16], [1.53, 10.34, 13.26], [3.08, 5.11, 9.36], [9.45, 1.97, 2.27], [9.36, 9.53, 11.29], [13.64, 2.95, 12.86], [12.46, 0.64, 10.34], [5.03, 7.37, 2.24], [9.96, 9.54, 0.89], [1.81, 7.62, 1.49], [12.01, 6.27, 7.28], [1.04, 6.9, 11.45], [4.39, 8.72, 9.22], [5.78, 7.58, 6.1], [12.86, 5.63, 1.07], [4.98, 1.05, 12.9], [4.97, 10.62, 4.39], [1.79, 4.47, 2.97], [8.33, 6.24, 11.06], [0.08, 3.73, 9.68], [1.43, 10.2, 4.62], [8.83, 11.58, 8.21], [11.07, 9.99, 4.94], [5.59, 5.06, 13.46], [0.91, 4.48, 6.34], [7.65, 2.58, 11.39], [8.55, 5.15, 6.6], [11.66, 12.97, 7.5], [9.55, 4.68, 13.94], [12.54, 2.34, 7.15], [0.7, 1.36, 3.98], [11.8, 4.17, 4.23], [11.04, 12.76, 2.19], [5.1, 1.81, 9.22], [1.17, 9.39, 8.39], [12.03, 11.63, 12.97]], "Sb": [[8.33, 12.48, 13.76], [4.12, 0.13, 10.8], [13.04, 7.59, 12.54], [10.52, 7.85, 3.78], [7.36, 13.53, 8.51], [14.05, 12.79, 6.9], [6.2, 2.51, 5.91], [9.7, 11.87, 4.12], [6.94, 13.63, 3.01], [1.43, 11.76, 9.16], [5.83, 6.27, 11.32], [10.37, 11.54, 10.1], [7.1, 4.31, 3.77], [5.28, 2.94, 2.02], [6.79, 10.5, 6.07], [5.47, 10.87, 8.68], [6.28, 11.35, 1.33], [4.66, 0.93, 4.02], [1.69, 4.48, 11.46], [7.47, 1.27, 0.79], [13.78, 9.91, 6.41], [11.6, 1.78, 4.98], [13.71, 10.32, 11.66], [4.77, 6.05, 4.22], [1.9, 13.81, 0.05], [3.51, 12.62, 7.37], [0.31, 13.12, 3.04], [3.41, 8.07, 7.1], [5.63, 8.7, 12.89], [8.86, 1.94, 8.01]]}}, "density": {"method": "The volume that VASP's r²SCAN+rVV10 gave after the learned potential's quench.", "known_error": "It was about 4% under the measured density in 32 chalcogenide glasses and films.", "g_per_cm3": 4.03}, "thermal_conductivity": {"method": "Calculated by the harmonic theory of Allen and Feldman, in r²SCAN+rVV10 without spin, by our plane-wave PAW DFT code. That relaxed the cell's atoms again at its volume, to 0.003 eV/Å, and found its force constants by perturbation theory, at 300 eV and Γ. They were interpolated to 4×4×4 wavevectors. The long-ranged forces of the Born charges are left out in this cell, where the filled and empty levels at that k-point, which may be a defect's, lie within 0.5 eV, and the levels there are smeared by 0.05 eV. A mode's diffusivity sums its couplings to the others by the heat flux, and we gave that sum's delta function a Gaussian's standard deviation of 0.48 meV, which is four spacings of the lower half of the modes. The modes have Bose–Einstein statistics, and the structure is frozen at every temperature. Anharmonicity, the long free paths of sound waves, any electrons' heat and a film's interfaces are left out.", "known_error": "It usually reads low, and it failed its check on changes. For about 35 chalcogenide glasses and films at room temperature, it gave a median of about 0.75 of the measured value, and 0.6 to 1.15 for eight in ten. Most bulk selenides read about 0.7, as did Ge₂Sb₂Te₅, the best-measured film, while one laboratory's films and two Te-rich glasses mostly read high. It followed the changes among bulk Ge–Ga–Se glasses, but among like tellurides it did worse than assuming none. Other temperatures are unchecked, and many such glasses soften or crystallise below 600 K.", "at_300_k_w_per_m_k": 0.152, "along_x_y_and_z_at_300_k_w_per_m_k": [0.16, 0.138, 0.157], "by_temperature_w_per_m_k": {"100 K": 0.133, "150 K": 0.143, "200 K": 0.148, "250 K": 0.15, "300 K": 0.152, "400 K": 0.154, "500 K": 0.154, "600 K": 0.155}}, "run_times": ["r²SCAN+rVV10 relaxation, perturbation theory and Allen–Feldman sums in our DFT code (102 atoms): 657 s on 16 vCPUs (AMD EPYC)."]}